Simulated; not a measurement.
{"formula": "Sr3CaSe4", "space_group": "P4/mmm", "property": "spin–orbit splittings at the band edges", "method": {"name": "r²SCAN with spin–orbit coupling", "program": "dft", "known_error": "In our tests on 11 semiconductors with no atom heavier than tellurium, r²SCAN's split-off energies were typically 5% under the measured ones (in Carrier and Wei, arXiv:cond-mat/0403409), while its gaps are usually too narrow, and its spin splittings have had only one test against measurement (Sakano et al., arXiv:1205.3005)."}, "notes": ["The bands, and so the gap, were made self-consistent with spin–orbit coupling, with no atom moved.", "The crystal has an inversion, which with time reversal keeps every level twofold, so no band's spins are split.", "The remaining notes are on the crystal's structure and ground state.", "The gap in r²SCAN+rVV10 is typically 20 to 30% too narrow, by our tests."], "structure": {"cell": {"a": 4.364, "c": 12.317}, "sites": [["Sr", "1a", 0, 0, 0], ["Sr", "2h", 0.5, 0.5, 0.2532], ["Ca", "1b", 0, 0, 0.5], ["Se", "1c", 0.5, 0.5, 0], ["Se", "1d", 0.5, 0.5, 0.5], ["Se", "2g", 0, 0, 0.2561]], "relaxed_in": "r²SCAN+rVV10", "starting_structure": "a calculated one from the Open Quantum Materials Database"}, "values": {"r²SCAN_gap_without_the_coupling_eV": 2.59, "r²SCAN_gap_with_the_coupling_eV": 2.46, "valence_top_at": "Γ", "conduction_bottom_at": "Γ", "valence_spin_splitting_meV": 0, "valence_spin_splitting_coefficient_α_eV_Å": 0, "conduction_spin_splitting_meV": 0, "conduction_spin_splitting_coefficient_α_eV_Å": 0}, "ground_state": {"method": "r²SCAN+rVV10", "program": "dft", "energy_above_hull_meV_per_atom": 16, "magnetic_order": "none"}, "notes_on_the_results": {"notes": ["Without the coupling, the valence edge at Γ has three levels within 6.6 meV. With it, the second pair of levels there lies 5.3 meV lower than the first, and the third 401 meV lower. The closest fit to one threefold level has a split-off energy of 398 meV. That doesn't count as a value, since without the coupling another level lies 396 meV lower, and the coupling here may be strong enough to mingle the two.", "Without the coupling, the conduction edge isn't a threefold level that lies clear of the other bands, so it gets no split-off energy."]}, "run_times": {"this_property": ["r²SCAN single point, 2 runs (8 atoms): 5 s (36 k-points) and 11 s (243 k-points) on 4 vCPUs (AMD EPYC).", "r²SCAN single point with band energies, 3 runs (8 atoms, 36 k-points): from 6 s (bands at 5 k-points) to 12 s (bands at 40 k-points) on 4 vCPUs (AMD EPYC), summing to 26 s.", "r²SCAN+SOC single point with band energies (8 atoms, 36 k-points, with a search for the band edges over many further k-points): 9 s on 16 vCPUs (AMD EPYC).", "Together these used 5.2 vCPU-minutes."]}}